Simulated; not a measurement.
{"series": "Guests making the same hops into vacancies of amorphous W₃₉Si₂₃N₃₈, in which only the guest changes", "guest": "Re", "host": "amorphous W₃₉Si₂₃N₃₈", "what": "One Re atom on a site of W, hopping into a vacancy of that site's element beside it. A real glass needn't diffuse by vacancies, which can close up, above all when it's warm.", "method": "Plane-wave PAW DFT in our DFT code, in neutral cells at the host's own lattice, with a Gaussian smearing of 0.1 eV and no vibrational terms. r²SCAN relaxed the atoms to about 0.025 eV/Å, and ran climbing-image elastic bands to 0.06, at the one k-point (¼, ¼, ¼) and without the program's default test that a top has only one unstable direction. Its energies are single points with a search for lower electronic states, on a shifted 2×2×2 mesh, with a smooth cutoff centred on 510 eV, and are extrapolated to no smearing. PBEsol and RPBE have the same structures, scaled to the host's volume in that functional, with no relaxation or search of their own, so a very low barrier can come out negative. They start from r²SCAN's state, or for a foreign guest from V to Ni afresh, with a moment on it.", "search": "The learned potential PET-MAD-S 1.6 tried 24 random vacancies, each with up to three of its nearest like atoms. 21 stayed open at both ends of a hop with a barrier, and each took its easiest such hop. r²SCAN ran 12 of them for the host's own atom, and these are among those that it confirmed. So they aren't a fair sample of all its sites, and probably favour that atom over a guest. A guest starts from that atom's band. The potential also relaxed three bowed paths for it, and r²SCAN ran the lowest that went another way, if that was about as low. Other neighbours' hops, and the vacancy's way back round the guest, weren't tried.", "definitions": "The substitution energy is that of exchanging a host atom for the guest, with both elements as reservoirs. It and the binding count from any lower state to which the host relaxed once its atom was put back (host_settled_by_eV). A vacancy's formation energy is against its own element too. The binding is positive where the guest makes the vacancy cheaper to form. The barrier is the path's top over its start. The activation over the host's own atom is the guest's barrier, less that atom's on the same hop and less the binding. An element's reference is its crystal, relaxed in each functional: hexagonal close-packed Re; body-centred cubic W. A rate is (kT/h) exp(−barrier/kT), with that prefactor assumed, for a guest that is already at the start. It ignores the hop back, and so is no rate of diffusion. Neighbours lie within 0.45 Å of the sum of the two covalent radii. Charges and volumes are Bader's, and are null where the program warned of unstable basins at or beside the guest, and for Be, whose charges proved erratic. Moments are Hirshfeld's, and in a host that is otherwise no magnet a small one on the cell alone may be an artefact. atoms_near lists those within 3.6 Å of the guest, by their x, y and z from it in Å. band is at the one k-point, and gives each image's distance of the guest from its start in Å, and its energy in eV. Of the other bands, an unfinished one was usually stopped as too high, so its top is no saddle, and one to no well ends under 0.05 eV below its top. band's_warnings are the program's own codes. estimated_change_at_a_relaxed_volume_eV comes from the pressures and the bulk modulus, and isn't included in any value.", "lab_check": "This sort of host hasn't been checked. In metallic glasses, changes between guests in the main method's mean activation over the host's own atom missed those in measured activation energies of diffusion by 105% of their size.", "known_errors": "Sites differ, and one guest's barriers in one host scatter by a median 60% of their mean. A missed path leaves a barrier too high. Twice as many bowed paths from another seed moved 48 barriers by a mean of 0.000 eV (0.0% of their mean size). Going from the one k-point to the mesh moved 1309 barriers of voids and vacancies by a mean of 0.05 eV (5% of their mean size), and a 3×3×3 mesh then moved 16 voids' barriers by a mean of 0.02 eV (1% of their mean size). VASP's r²SCAN, on the same structures, differed from 23 barriers by a mean of 0.005 eV (0.5% of their mean size). The test of a top's order left 13 voids' barriers unchanged, 12 of them in metallic glasses. Three more, in trial cells of nitrides, gave no comparison, as the repeat found a lower start. No larger cell was tried.", "the_host": {"cells": "3 periodic cells with no surface, chosen from four or five for a low energy and no strong Bragg peak, though so small a cell can be partly ordered or demixed. Learned potentials quenched them from the melt (NEP89, under 1 GPa, at about 7 and 30 K/ps), with springs to keep hot anions from pairing. The learned PET-MAD-S 1.6 annealed each briefly and kept whichever of 330 or more local disturbances, swaps of unlike atoms among them, lowered it, and r²SCAN relaxed it to about zero stress. Such a glass can still settle further, and a deposited film can be more porous, less pure or crystalline.", "atoms_in_a_cell": {"N": 43, "Si": 26, "W": 43}, "in_r²SCAN_without_spin": {"density_g_cm3": 10.99, "one_cell's_rough_bulk_modulus_GPa": 190, "states_at_the_Fermi_level_per_eV_and_atom": 0.27, "mean_Bader_charges_e": {"N": -1.89, "Si": 1.61, "W": 0.91}}}, "over_the_hops": {"on_W_sites": {"substitution_energy_eV": {"count": 4, "mean": {"r²SCAN": 0.32, "PBEsol": 0.4, "RPBE": 0.34}, "r²SCAN's_range": [0.2, 0.54], "r²SCAN's_standard_error": 0.08, "methods'_agreement_beyond_0.05_eV": {"on_each_member's_sign": {"agree": 4, "disagree": 0}, "on_each_pair's_order": {"agree": 4, "disagree": 0, "too_close_to_tell": 2}}}, "binding_to_the_vacancy_eV": {"count": 4, "mean": {"r²SCAN": 0.1, "PBEsol": 0.12, "RPBE": 0.09}, "r²SCAN's_range": [-0.13, 0.3], "r²SCAN's_standard_error": 0.09, "methods'_agreement_beyond_0.05_eV": {"on_each_member's_sign": {"agree": 3, "disagree": 0, "too_close_to_tell": 1}, "on_each_pair's_order": {"agree": 6, "disagree": 0}}}, "barrier_eV": {"count": 4, "mean": {"r²SCAN": 1.32, "PBEsol": 1.28, "RPBE": 1.15}, "r²SCAN's_range": [0.93, 2.02], "r²SCAN's_standard_error": 0.24, "methods'_agreement_beyond_0.05_eV": {"on_each_member's_sign": {"agree": 4, "disagree": 0}, "on_each_pair's_order": {"agree": 5, "disagree": 1}}}, "activation_over_the_host's_own_atom_eV": {"count": 4, "mean": {"r²SCAN": -0.25, "PBEsol": -0.27, "RPBE": -0.23}, "r²SCAN's_range": [0.01], "r²SCAN's_standard_error": 0.16, "methods'_agreement_beyond_0.05_eV": {"on_each_member's_sign": {"agree": 3, "disagree": 0, "too_close_to_tell": 1}, "on_each_pair's_order": {"agree": 6, "disagree": 0}}}}}, "hops": [{"hop": 1, "cell": 1, "between_sites_of": "W", "barrier_eV": {"r²SCAN": 0.93, "PBEsol": 0.97, "RPBE": 0.82}, "end_over_start_eV": {"r²SCAN": -0.94, "PBEsol": -0.69, "RPBE": -0.91}, "substitution_energy_eV": {"r²SCAN": 0.54, "PBEsol": 0.65, "RPBE": 0.54}, "binding_to_the_vacancy_eV": {"r²SCAN": 0.3, "PBEsol": 0.35, "RPBE": 0.32}, "activation_over_the_host's_own_atom_eV": {"PBEsol": -0.79, "RPBE": -0.66}, "barrier_of_the_host's_own_atom_eV": {"r²SCAN": 1.34, "PBEsol": 1.42, "RPBE": 1.16}, "vacancy's_formation_energy_with_no_guest_eV": {"PBEsol": 0.91, "RPBE": 0.62}, "log10_of_the_hop's_rate_per_s": {"100 °C": {"r²SCAN": 0.3, "PBEsol": -0.2, "RPBE": 1.8, "spread": 2.0}, "400 °C": {"r²SCAN": 6.2, "PBEsol": 5.9, "RPBE": 7.0, "spread": 1.1}}, "in_r²SCAN": {"with_no_vacancy": {"distance_from_the_site_Å": 0.2, "neighbours": {"N": {"count": 3, "shortest_Å": 2.02, "mean_Å": 2.2}, "Si": {"count": 2, "shortest_Å": 2.87, "mean_Å": 2.9}, "W": {"count": 7, "shortest_Å": 2.6, "mean_Å": 2.99}}, "charge_e": 0.49, "volume_Å³": 16.0, "moment_μB": 0.0}, "at_the_start": {"neighbours": {"N": {"count": 2, "shortest_Å": 1.99, "mean_Å": 2.02}, "Si": {"count": 2, "shortest_Å": 2.54, "mean_Å": 2.59}, "W": {"count": 6, "shortest_Å": 2.61, "mean_Å": 2.97}}, "charge_e": 0.46, "volume_Å³": 16.8, "moment_μB": 0.0}, "at_the_top": {"neighbours": {"N": {"count": 1, "shortest_Å": 2.03, "mean_Å": 2.03}, "Si": {"count": 3, "shortest_Å": 2.5, "mean_Å": 2.66}, "W": {"count": 6, "shortest_Å": 2.74, "mean_Å": 2.95}}, "charge_e": 0.11, "volume_Å³": 19.1, "moment_μB": 0.0, "atoms_near": "N -2.03 0.05 -0.10; Si 2.45 -0.17 -0.44; Si -0.60 -0.18 -2.60; N 0.86 -0.43 2.56; W 1.14 1.47 -2.01; Si 0.35 2.77 -0.08; W -1.90 1.88 -0.84; W 1.89 -1.82 1.24; W -2.38 -1.84 0.42; W -0.59 -1.92 2.36; W -2.51 0.60 1.78; N -2.00 0.87 -2.73"}, "moving_most_across_the_top": "the guest", "at_the_end": {"neighbours": {"N": {"count": 2, "shortest_Å": 2.07, "mean_Å": 2.07}, "Si": {"count": 2, "shortest_Å": 2.47, "mean_Å": 2.53}, "W": {"count": 10, "shortest_Å": 2.85, "mean_Å": 3.04}}, "charge_e": 0.21, "volume_Å³": 16.6, "moment_μB": 0.0}, "jump_Å": 2.19, "neighbours_left_behind": 3, "other_atoms_that_moved_over_1_Å": [], "band": [[0.0, 0.0], [0.4, 0.73], [0.7, 0.7], [1.4, 0.95], [1.8, 0.16], [2.1, -0.59], [2.2, -0.92]], "moved_with_spin": false, "rise_in_the_cell's_pressure_from_start_to_top_GPa": 0.37, "estimated_change_at_a_relaxed_volume_eV": {"barrier": 0.02}}}, {"hop": 2, "cell": 1, "between_sites_of": "W", "barrier_eV": {"r²SCAN": 1.21, "PBEsol": 1.09, "RPBE": 1.04}, "end_over_start_eV": {"r²SCAN": -1.68, "PBEsol": -1.44, "RPBE": -1.66}, "substitution_energy_eV": {"r²SCAN": 0.33, "PBEsol": 0.34, "RPBE": 0.33}, "binding_to_the_vacancy_eV": {"r²SCAN": -0.13, "PBEsol": -0.14, "RPBE": -0.12}, "activation_over_the_host's_own_atom_eV": {"r²SCAN": -0.07, "PBEsol": -0.07, "RPBE": -0.05}, "barrier_of_the_host's_own_atom_eV": {"r²SCAN": 1.41, "PBEsol": 1.29, "RPBE": 1.21}, "log10_of_the_hop's_rate_per_s": {"100 °C": {"r²SCAN": -3.4, "PBEsol": -1.8, "RPBE": -1.1, "spread": 2.3}, "400 °C": {"r²SCAN": 4.1, "PBEsol": 5.0, "RPBE": 5.4, "spread": 1.3}}, "in_r²SCAN": {"with_no_vacancy": {"distance_from_the_site_Å": 0.0, "neighbours": {"N": {"count": 3, "shortest_Å": 1.94, "mean_Å": 2.18}, "Si": {"count": 1, "shortest_Å": 2.49, "mean_Å": 2.49}, "W": {"count": 5, "shortest_Å": 2.61, "mean_Å": 2.9}}, "charge_e": 0.57, "volume_Å³": 16.8, "moment_μB": 0.0}, "at_the_start": {"neighbours": {"N": {"count": 3, "shortest_Å": 1.85, "mean_Å": 2.12}, "Si": {"count": 2, "shortest_Å": 2.56, "mean_Å": 2.82}, "W": {"count": 4, "shortest_Å": 2.59, "mean_Å": 2.88}}, "charge_e": 0.8, "volume_Å³": 16.2, "moment_μB": 0.0}, "at_the_top": {"neighbours": {"N": {"count": 2, "shortest_Å": 1.87, "mean_Å": 2.02}, "Si": {"count": 2, "shortest_Å": 2.54, "mean_Å": 2.64}, "W": {"count": 4, "shortest_Å": 2.72, "mean_Å": 2.89}}, "charge_e": 0.48, "volume_Å³": 18.5, "moment_μB": 0.1, "cell's_moment_μB": 0.2}, "moving_most_across_the_top": "the guest", "at_the_end": {"neighbours": {"N": {"count": 1, "shortest_Å": 1.96, "mean_Å": 1.96}, "Si": {"count": 4, "shortest_Å": 2.37, "mean_Å": 2.51}, "W": {"count": 4, "shortest_Å": 2.55, "mean_Å": 2.88}}, "charge_e": -0.18, "volume_Å³": 19.2, "moment_μB": 0.0}, "jump_Å": 3.0, "neighbours_left_behind": 7, "other_atoms_that_moved_over_1_Å": [], "band": [[0.0, 0.0], [0.1, 0.29], [0.7, 1.21], [1.3, 0.79], [1.5, 0.63], [1.5, 0.79], [1.8, 0.91], [2.5, -0.44], [2.8, -1.56], [3.0, -1.83], [3.0, -1.7]], "band's_warnings": ["neb_end_point"], "moved_with_spin": false, "rise_in_the_cell's_pressure_from_start_to_top_GPa": -0.09, "estimated_change_at_a_relaxed_volume_eV": {"barrier": 0.0}}}, {"hop": 3, "cell": 2, "between_sites_of": "W", "barrier_eV": {"r²SCAN": 1.11, "PBEsol": 0.97, "RPBE": 0.74}, "end_over_start_eV": {"r²SCAN": 0.23, "PBEsol": 0.0, "RPBE": -0.02}, "substitution_energy_eV": {"r²SCAN": 0.2, "PBEsol": 0.35, "RPBE": 0.23}, "binding_to_the_vacancy_eV": {"r²SCAN": 0.18, "PBEsol": 0.21, "RPBE": 0.14}, "activation_over_the_host's_own_atom_eV": {"r²SCAN": 0.01, "PBEsol": -0.01, "RPBE": 0.0}, "barrier_of_the_host's_own_atom_eV": {"r²SCAN": 0.93, "PBEsol": 0.76, "RPBE": 0.6}, "vacancy's_formation_energy_with_no_guest_eV": {"r²SCAN": 1.03, "PBEsol": 1.45, "RPBE": 1.05}, "log10_of_the_hop's_rate_per_s": {"100 °C": {"r²SCAN": -2.1, "PBEsol": -0.1, "RPBE": 2.9, "spread": 5.0}, "400 °C": {"r²SCAN": 4.8, "PBEsol": 5.9, "RPBE": 7.6, "spread": 2.8}}, "in_r²SCAN": {"with_no_vacancy": {"distance_from_the_site_Å": 0.3, "neighbours": {"N": {"count": 1, "shortest_Å": 2.26, "mean_Å": 2.26}, "Si": {"count": 3, "shortest_Å": 2.43, "mean_Å": 2.5}, "W": {"count": 10, "shortest_Å": 2.55, "mean_Å": 3.09}}, "charge_e": -0.15, "volume_Å³": 16.9, "moment_μB": 0.0}, "at_the_start": {"neighbours": {"N": {"count": 2, "shortest_Å": 2.16, "mean_Å": 2.16}, "Si": {"count": 3, "shortest_Å": 2.41, "mean_Å": 2.5}, "W": {"count": 9, "shortest_Å": 2.73, "mean_Å": 3.15}}, "charge_e": -0.02, "volume_Å³": 17.9, "moment_μB": 0.0}, "at_the_top": {"neighbours": {"N": {"count": 2, "shortest_Å": 2.12, "mean_Å": 2.15}, "Si": {"count": 2, "shortest_Å": 2.46, "mean_Å": 2.75}, "W": {"count": 8, "shortest_Å": 2.62, "mean_Å": 2.98}}, "charge_e": 0.2, "volume_Å³": 17.5, "moment_μB": 0.0, "atoms_near": "N 1.43 1.02 1.18; N -1.15 -0.76 1.69; Si -1.91 0.66 -1.39; W -0.30 0.99 2.40; W 2.04 -0.90 1.50; W 1.35 -2.17 -1.12; W -2.77 0.09 0.96; W 1.01 2.80 0.45; Si 2.48 0.83 -1.56; W -1.73 2.59 0.37; W -0.92 -1.39 -2.66; Si -0.87 -3.25 -0.70; W 0.09 -1.73 3.07; Si 1.33 -0.59 -3.22; N 2.44 -2.58 0.52"}, "moving_most_across_the_top": "the guest", "at_the_end": {"neighbours": {"N": {"count": 1, "shortest_Å": 2.05, "mean_Å": 2.05}, "Si": {"count": 3, "shortest_Å": 2.38, "mean_Å": 2.48}, "W": {"count": 8, "shortest_Å": 2.79, "mean_Å": 2.99}}, "charge_e": -0.41, "volume_Å³": 18.3, "moment_μB": 0.0}, "jump_Å": 2.83, "neighbours_left_behind": 9, "other_atoms_that_moved_over_1_Å": [], "band": [[0.0, 0.0], [0.5, 0.24], [0.6, 0.21], [0.6, 0.43], [1.3], [1.9, 0.69], [2.5, 0.3], [2.7, 0.39], [2.8, 0.19]], "moved_with_spin": false, "rise_in_the_cell's_pressure_from_start_to_top_GPa": 1.02, "estimated_change_at_a_relaxed_volume_eV": {"barrier": 0.02}}}, {"hop": 4, "cell": 3, "between_sites_of": "W", "barrier_eV": {"r²SCAN": 2.02, "PBEsol": 2.1, "RPBE": 1.99}, "end_over_start_eV": {"r²SCAN": 0.48, "PBEsol": 0.47, "RPBE": 0.62}, "substitution_energy_eV": {"r²SCAN": 0.22, "PBEsol": 0.26, "RPBE": 0.24}, "binding_to_the_vacancy_eV": {"r²SCAN": 0.04, "PBEsol": 0.06, "RPBE": 0.02}, "activation_over_the_host's_own_atom_eV": {"r²SCAN": -0.21, "PBEsol": -0.21, "RPBE": -0.2}, "barrier_of_the_host's_own_atom_eV": {"r²SCAN": 2.19, "PBEsol": 2.25, "RPBE": 2.16}, "log10_of_the_hop's_rate_per_s": {"100 °C": {"r²SCAN": -14.4, "PBEsol": -15.5, "RPBE": -13.9, "spread": 1.6}, "400 °C": {"r²SCAN": -2.0, "PBEsol": -2.6, "RPBE": -1.7, "spread": 0.9}}, "in_r²SCAN": {"with_no_vacancy": {"distance_from_the_site_Å": 0.1, "neighbours": {"N": {"count": 2, "shortest_Å": 2.07, "mean_Å": 2.12}, "Si": {"count": 3, "shortest_Å": 2.51, "mean_Å": 2.75}, "W": {"count": 7, "shortest_Å": 2.64, "mean_Å": 2.88}}, "charge_e": 0.09, "volume_Å³": 16.4, "moment_μB": 0.0}, "at_the_start": {"neighbours": {"N": {"count": 2, "shortest_Å": 1.97, "mean_Å": 2.07}, "Si": {"count": 2, "shortest_Å": 2.39, "mean_Å": 2.45}, "W": {"count": 6, "shortest_Å": 2.66, "mean_Å": 2.93}}, "charge_e": 0.17, "volume_Å³": 17.0, "moment_μB": 0.0}, "at_the_top": {"neighbours": {"N": {"count": 3, "shortest_Å": 1.94, "mean_Å": 2.14}, "Si": {"count": 2, "shortest_Å": 2.32, "mean_Å": 2.37}, "W": {"count": 2, "shortest_Å": 2.53, "mean_Å": 2.61}}, "charge_e": 0.37, "volume_Å³": 17.6, "moment_μB": 0.0}, "moving_most_across_the_top": "the guest", "at_the_end": {"neighbours": {"N": {"count": 4, "shortest_Å": 1.96, "mean_Å": 2.13}, "Si": {"count": 2, "shortest_Å": 2.48, "mean_Å": 2.71}, "W": {"count": 5, "shortest_Å": 2.64, "mean_Å": 2.87}}, "charge_e": 0.93, "volume_Å³": 14.8, "moment_μB": 0.0}, "jump_Å": 2.62, "neighbours_left_behind": 6, "other_atoms_that_moved_over_1_Å": [], "band": [[0.0, 0.0], [0.1, 0.35], [0.7, 0.76], [0.3, 0.4], [0.1, 0.31], [0.2, 0.32], [0.9, 0.66], [0.7, 1.26], [1.1, 1.96], [1.9, 1.84], [2.6, 0.51]], "band's_warnings": ["neb_end_point"], "moved_with_spin": false, "rise_in_the_cell's_pressure_from_start_to_top_GPa": 0.54, "estimated_change_at_a_relaxed_volume_eV": {"barrier": 0.01}}}], "run_times": ["r²SCAN relaxations and elastic bands in our DFT code, for a hop into a vacancy, 4 runs (111 atoms): 34 to 45 s each on one H200.", "searches for lower electronic states, and single points in r²SCAN, PBEsol and RPBE, in our DFT code, 6 runs (111 to 112 atoms): 32 to 93 s each on one H200.", "a search for paths on the learned potential PET-MAD-S 1.6, 4 runs (111 atoms): 450 to 713 s each on 4 vCPUs (AMD EPYC, Intel Xeon).", "r²SCAN relaxations and elastic bands in our DFT code, for a hop into a vacancy, 4 runs (111 atoms): 30 to 52 s each on one H100.", "searches for lower electronic states, and single points in r²SCAN, PBEsol and RPBE, in our DFT code, 9 runs (111 to 112 atoms): 30 to 104 s each on one H100.", "r²SCAN relaxations in our DFT code, of a guest on the host's site, 4 runs (112 atoms): 124 to 172 s each on 8 vCPUs (AMD EPYC 9755).", "r²SCAN relaxation of an element's crystal in our DFT code, 2 runs (1 to 2 atoms): 9 to 13 s each on 8 vCPUs (AMD EPYC).", "PBEsol relaxation of an element's crystal in our DFT code, 2 runs (1 to 2 atoms): 7 to 9 s each on 8 vCPUs (AMD EPYC).", "RPBE relaxation of an element's crystal in our DFT code, 2 runs (1 to 2 atoms): 8 to 10 s each on 8 vCPUs (AMD EPYC)."]}